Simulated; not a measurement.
{"formula": "CsRu(PO4)2", "space_group": "P-3", "property": "altermagnetism and spin splitting", "method": {"name": "r²SCAN", "program": "dft", "known_error": "Its classing of a given order agreed with a second analysis for all 137 antiferromagnets in our tests, so it is as sure as the calculated order and structure."}, "notes": ["These values belong to the calculated collinear order, which may well not be the real one, and another order would have others.", "The remaining notes are on the crystal's structure and ground state.", "r²SCAN can choose the wrong magnetic order, or give one to a crystal that really has none."], "caution": "The crystal's structure or ground state is in some doubt; see the notes after the results.", "values": {"is_altermagnet": false, "largest_spin_moment_within_a_sphere_μB": 1.49}, "structure": {"cell": {"a": 4.852, "c": 9.147}, "sites": [["Cs", "1a", 0, 0, 0], ["Ru", "1b", 0, 0, 0.5], ["P", "2d", "1/3", "2/3", 0.3155], ["O", "2d", "1/3", "2/3", 0.1532], ["O", "6g", 0.0565, 0.3484, 0.377]], "relaxed_in": "r²SCAN", "starting_structure": "a calculated one, made by putting other elements into a structure from the Materials Project or the Crystallography Open Database and relaxing it with the learned potential PET-OMat"}, "ground_state": {"method": "r²SCAN", "program": "dft", "energy_above_hull_meV_per_atom": 0, "magnetic_order": "antiferromagnetic"}, "notes_on_the_results": {"notes": ["In the calculated order, spins are opposed in 2/3 of the Ru–Ru pairs at 4.85 Å. The real crystal's pattern can be another.", "It isn't an altermagnet, since a translation takes one spin's atoms to the other's, which makes the two spins' bands the same at every k-point. None of the orders that were searched is one.", "The remaining notes are on the crystal's structure and ground state.", "A non-collinear magnetic order, of which none was calculated, is likely to be lower.", "Without a U, the gap in r²SCAN of a compound with moments on an open d shell can be several times too narrow.", "The ground state leaves out spin–orbit coupling, which is strong on Ru, and can change or remove the moments, and with them the order and any gap."]}}